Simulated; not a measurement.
{"formula": "BaSrScO4", "space_group": "I4mm", "property": "magnetic ground state among collinear orders", "method": {"name": "r²SCAN", "program": "dft", "known_error": "On oxides and halides that come out as metals without a U in our tests, it told rightly whether a magnet has a net moment or is an antiferromagnet in 25 of 44, and gave moments to 32 of 38 that have no magnetic order. Its competing phases and elements may have used any of our builds. Put on one zero, their energies agreed within 0.13 meV per atom in nine of ten, but about one magnetic run in fifty ended in another state."}, "notes": ["The moments are spins alone, and a site's is that within a sphere whose radius is about 0.4 of its atom's shortest bond.", "A label such as O1 counts that element's sites, in the structure's order.", "r²SCAN can give a metal moments that are too large, or that the real one lacks, and can choose the wrong order."], "caution": "Some of these results are doubtful; see the notes after them.", "values": {"magnetic_order": "ferromagnetic", "kind_of_order_is_decided_in_this_method": true, "net_moment_μB_per_formula_unit": 1.0, "magnetisation_T": 0.11, "site_moments_μB": {"O1": 0.28, "O2": 0.33, "O3": 0.19}, "spin_polarisation_at_fermi_level_percent": -100, "whole_band_gap_of_the_insulating_spin_eV": 4.89, "list_of_orders": [{"order": "parallel spins", "energy_meV_per_magnetic_atom": 0}, {"order": "spins opposed in none of the O2–O3 pairs at 2.89 Å, none of the O3–O3 pairs at 2.92 Å and all of the O1–O2 pairs at 3.68 Å", "energy_meV_per_magnetic_atom": 11.6}, {"order": "spins opposed in half of the O3–O3 pairs at 2.92 Å (0.2 μB on only half of the O)", "energy_meV_per_magnetic_atom": 19.4}]}, "structure": {"cell": {"a": 4.127, "c": 12.985}, "sites": [["Ba", "2a", 0, 0, 0], ["Sr", "2a", 0, 0, 0.2822], ["Sc", "2a", 0, 0, 0.645], ["O", "2a", 0, 0, 0.4796], ["O", "2a", 0, 0, 0.8064], ["O", "4b", 0, 0.5, 0.1502]], "relaxed_in": "r²SCAN", "starting_structure": "a calculated one from the Alexandria database"}, "ground_state": {"method": "r²SCAN", "program": "dft", "energy_above_hull_meV_per_atom": 107}, "notes_on_the_results": {"notes": ["By their coarse meshes of k-points, the list's energies can be several meV off.", "The polarisation is averaged over about 0.1 eV, and is negative since it favours the minority spin.", "This is the lowest state found from 15 collinear starts. The list's distances and energies, per O, are from rougher runs with fewer k-points, on the structure relaxed from parallel spins. With the full k-points, and relaxed only where that promised a gain, the best other state lies 11.3 meV per O higher. The list leaves out further states, from +22 up.", "It is a half-metal, with its gap in the majority spin. The crystal's carriers and moments are those of holes in its anions' p bands. A functional without exact exchange spreads such holes too far, and so can a hybrid on the same symmetric structure. A real crystal would probably trap them, on single anions or in bonds between two, and not be a magnetic metal."]}}